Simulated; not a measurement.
{"formula": "K2Ca4Si8O21", "space_group": "P-1", "property": "refractive index and optical absorption", "method": {"name": "r²SCAN by independent particles, moved to HSE06's gap, without excitons, local fields, phonons or spin–orbit coupling", "program": "dft", "known_error": "In our tests on 54 crystals with direct gaps over 1.2 eV, it missed the refractive index measured below the gap by 3% on average, while Abbe numbers were about a quarter too high, and absorption near the edge was often only half the measured."}, "notes": ["The onsets share the error of HSE06's gap. In our tests on 19 crystals other than halides to which it gave over 6 eV, HSE06 missed the measured gap, mostly an edge of absorption, by 0.65 eV on average, and was usually too narrow.", "The remaining notes are on the crystal's structure and ground state.", "The gap in r²SCAN is typically 20 to 30% too narrow, by our tests."], "structure": {"cell": {"a": 6.804, "b": 7.098, "c": 11.222, "alpha": 96.68, "beta": 105.39, "gamma": 109.23}, "sites": [["K", "2i", 0.2399, 0.7107, 0.932], ["Ca", "2i", 0.1312, 0.2674, 0.4595], ["Ca", "2i", 0.1614, 0.7837, 0.3169], ["Si", "2i", 0.1643, 0.2011, 0.9713], ["Si", "2i", 0.3251, 0.0969, 0.7548], ["Si", "2i", 0.3707, 0.4715, 0.2432], ["Si", "2i", 0.4009, 0.7592, 0.6127], ["O", "1a", 0, 0, 0], ["O", "2i", 0.033, 0.3154, 0.8922], ["O", "2i", 0.1116, 0.0882, 0.6487], ["O", "2i", 0.1548, 0.4126, 0.2818], ["O", "2i", 0.1724, 0.6911, 0.5022], ["O", "2i", 0.3135, 0.1212, 0.8996], ["O", "2i", 0.348, 0.3463, 0.1057], ["O", "2i", 0.3763, 0.1239, 0.4138], ["O", "2i", 0.3826, 0.8919, 0.7382], ["O", "2i", 0.414, 0.5426, 0.6532], ["O", "2i", 0.4499, 0.7173, 0.2411]], "relaxed_in": "r²SCAN", "starting_structure": "a measured one from the Crystallography Open Database"}, "values": {"refractive_index_at_long_wavelengths": 1.58, "electronic_permittivity": 2.49, "refractive_index_at_589_nm": 1.59, "refractive_index_at_589_nm_by_polarisation": {"at 31° from b": 1.58, "nearly perpendicular to the ab plane": 1.59, "at 13° from a": 1.59}, "birefringence_at_long_wavelengths": 0.01, "birefringence_at_589_nm": 0.011, "abbe_number": 72, "onset_of_direct_absorption_at_1_per_μm_eV": 6.86, "onset_above_band_gap_eV": 0.47, "onset_of_direct_absorption_at_10_per_μm_eV": 8.33, "direct_absorption_at_589_nm_per_μm": 0, "efficiency_of_an_ideal_solar_cell_0.5_μm_thick_by_direct_absorption_percent": 0.0}, "ground_state": {"method": "r²SCAN", "program": "dft", "energy_above_hull_meV_per_atom": 0, "magnetic_order": "none"}, "notes_on_the_results": {"notes": ["Every transition is moved up by 1.10 eV, which makes the least direct gap 6.40 eV, as in HSE06. That is also its band gap, to within 0.02 eV.", "The transition across r²SCAN's least direct gap, at Γ, is weak: its Kane energy 2|p|²/m is 0.18 eV, as a mean over polarisations. The first transition at that point whose mean Kane energy is 1 eV or more lies 2.08 eV higher.", "Direct absorption that is under 1 per μm, but can still matter in a thick piece, begins at the least direct gap of 6.40 eV.", "Some polarisation reaches 1 per μm at 6.72 eV, and at 7.03 eV all of them do, a spread of 0.31 eV. The first polarisation lies at 20° from b and the last nearly perpendicular to the bc plane, 78° apart.", "Up to 13 eV, the mean ε₂, smoothed, has a peak of 2.8 at 11.5 eV."]}, "run_times": {"this_property": ["HSE06 single point with band energies (35 atoms, 18 k-points, bands at 7 k-points): 60 s on 16 vCPUs (AMD EPYC).", "r²SCAN single point with independent-particle optics, 2 runs (35 atoms, 40 k-points): 26 s (1 k-point for the optics, 86 empty bands) and 8.9 min (124 empty bands) on 16 vCPUs (AMD EPYC).", "Together these used 2.8 vCPU-hours."]}}